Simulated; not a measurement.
{"material": "amorphous Si₈₇P₁₃ oxide", "nominal_atomic_percent": {"O": 67.37, "P": 4.24, "Si": 28.38}, "how_its_cells_were_made": "The learned potential PET-MAD-S 1.6 cooled 6 melts of about 98 atoms (starting temperature 4200 to 4500 K) at 92 to 99 K/ps, with its pressure corrected to DFT's, to 45% of their starting temperature, and then to 300 K in a few ps. VASP, in r²SCAN+rVV10 without spin, then relaxed each glass's atoms and volume at 0 K. Springs kept the hot anions from pairing. So fast a quench leaves more disorder than a real glass has, and the composition may really crystallise or unmix.", "cell": "Number 4 of 6. One cell's values scatter about the glass's.", "atoms_in_the_cell": {"O": 66, "P": 4, "Si": 28}, "structure": {"method": "A learned potential's quench, last relaxed in r²SCAN+rVV10 by our DFT code.", "cubic_cell_side_angstrom": 11.591, "positions_angstrom": {"O": [[2.77, 0.11, 5.7], [9.95, 3.84, 9.54], [2.78, 9.74, 3.87], [8.16, 1.87, 11.47], [2.37, 2.29, 3.09], [4.57, 0.88, 3.2], [3.84, 11.42, 8.14], [4.9, 5.58, 0.84], [4.52, 3.19, 1.98], [4.08, 7.52, 3.58], [8.97, 7.04, 5.93], [5.8, 5.52, 3.26], [10.1, 8.5, 4.29], [6.46, 7.54, 1.86], [10.97, 3.18, 0.3], [10.72, 9.62, 7.56], [5.18, 9.95, 2.84], [9.23, 6.57, 2.5], [6.39, 11.3, 4.69], [2.87, 4.13, 9.21], [9.11, 1.68, 2.26], [10.79, 0.34, 6.21], [10.73, 6.03, 4.42], [11.51, 5.3, 2.14], [9.97, 7.31, 8.39], [9.9, 5.58, 11.48], [6.3, 0.74, 8.07], [8.2, 7.52, 11.54], [2.71, 4.27, 0.3], [9.34, 2.03, 4.76], [1.08, 0.08, 3.58], [1.19, 11.37, 7.79], [6.85, 0.37, 2.05], [7.79, 2.86, 8.42], [0.8, 10.01, 5.58], [7.38, 7.55, 7.94], [8.43, 9.28, 2.26], [8.86, 11.29, 0.34], [6.71, 9.79, 7.06], [4.42, 3.77, 7.14], [4.27, 5.39, 5.31], [0.65, 4.89, 10.37], [4.48, 2.1, 9.3], [11.4, 7.5, 6.24], [5.48, 11.3, 10.28], [11.42, 2.4, 3.29], [2.55, 2.02, 7.52], [5.59, 8.85, 9.21], [8.71, 0.56, 9.2], [9.17, 10.96, 4.35], [8.29, 0.71, 6.63], [0.83, 1.13, 1.21], [7.76, 5.19, 10.07], [3.21, 5.22, 2.82], [1.08, 7.97, 8.61], [8.55, 5.16, 7.64], [7.68, 9.75, 9.36], [1.47, 2.38, 10.56], [10.8, 0.93, 10.67], [4.94, 9.19, 5.33], [6.64, 9.53, 0.26], [9.48, 4.19, 3.24], [7.54, 8.96, 4.73], [4.29, 2.98, 4.74], [6.44, 3.99, 5.67], [7.45, 5.2, 1.03]], "P": [[10.25, 5.55, 2.85], [6.86, 8.93, 8.31], [4.99, 4.02, 5.7], [10.33, 7.27, 5.2]], "Si": [[6.22, 5.94, 1.75], [9.39, 0.59, 5.46], [2.58, 0.42, 7.29], [10.78, 4.41, 10.85], [1.03, 1.48, 2.78], [1.95, 3.95, 10.51], [3.57, 3.01, 8.29], [5.78, 11.45, 3.16], [9.84, 2.62, 3.35], [6.4, 9.85, 5.43], [8.33, 5.88, 11.45], [0.24, 1.86, 11.5], [9.19, 0.78, 10.71], [3.96, 2.37, 3.26], [8.49, 4.21, 8.96], [1.87, 10.79, 4.67], [11.35, 8.1, 7.88], [7.82, 1.28, 8.06], [5.0, 0.6, 8.97], [6.3, 9.93, 10.37], [4.23, 9.08, 3.86], [8.15, 0.91, 1.24], [8.81, 9.45, 3.84], [4.31, 5.94, 3.77], [8.77, 6.72, 7.52], [3.79, 4.56, 1.43], [7.56, 8.45, 1.13], [0.05, 10.72, 6.84]]}}, "density": {"method": "The volume that VASP's r²SCAN+rVV10 gave after the learned potential's quench.", "known_error": "It was 4% from the measured density (root mean square) in 45 oxide glasses and dense films.", "caution": "Some of these results are doubtful; see the notes after them.", "g_per_cm3": 2.1, "notes_on_the_results": {"caution": ["In this cell, 11% of the volume lies over 2.2 Å from any atom, where another cell of this glass has 3%. Such holes can put the density, the conductivity and the dielectric constants far under a dense film's."]}}, "thermal_conductivity": {"method": "Calculated by the harmonic theory of Allen and Feldman, in r²SCAN+rVV10 without spin, by our plane-wave PAW DFT code. That relaxed the cell's atoms again at its volume, to 0.003 eV/Å, and found its force constants by perturbation theory, at 500 eV and Γ. They were interpolated to 4×4×4 wavevectors, with the long-ranged forces of the Born charges. A mode's diffusivity sums its couplings to the others by the heat flux, and we gave that sum's delta function a Gaussian's standard deviation of 1.5 meV, which is four spacings of the lower half of the modes. The modes have Bose–Einstein statistics, and the structure is frozen at every temperature. Anharmonicity, the long free paths of sound waves, any electrons' heat and a film's interfaces are left out.", "known_error": "It usually reads low, and it failed its check on films. For about 55 bulk oxide glasses at room temperature, it gave a median 0.8 of the measured value, and 0.65 to 1.1 for eight in ten. About a quarter of those were measured as diffusivities, which we multiplied by our own heat capacities. For 19 oxide and nitride films the median was 0.8 too, but that range was 0.5 to 1.6, and it predicted the changes between one laboratory's films no better than assuming none. In–Zn and In–Ga–Zn oxides read 0.45 to 0.75, and no oxide of Hf or Zr could be checked. Other temperatures are nearly unchecked, and the cold values can be much lower still, as Si₃N₄'s was at 100 K.", "at_300_k_w_per_m_k": 0.768, "along_x_y_and_z_at_300_k_w_per_m_k": [0.726, 0.766, 0.811], "by_temperature_w_per_m_k": {"100 K": 0.378, "150 K": 0.526, "200 K": 0.631, "250 K": 0.709, "300 K": 0.768, "400 K": 0.851, "500 K": 0.905, "600 K": 0.941}}, "dielectric_response": {"method": "Perturbation theory in r²SCAN+rVV10 by our DFT code, on a shifted 2×2×2 mesh, with the ions' part from the harmonic modes at Γ. One soft mode can dominate that part in a cell.", "known_error": "These weren't themselves checked against measurements. In 356 oxide cells both constants were a median 2% above those of a method in VASP, whose static constant erred by about 25% against measured oxides. That one was 1.6 to 1.8 times too high for five of nine films with much La or Zr, and only 0.4 to 0.6 of the four highest measured constants, those of Nb₂O₅, SrTa₂O₆, LaLuO₃ and a bismuth borate.", "electronic_dielectric_constant": 2.07, "static_dielectric_constant": 3.66, "mean_born_charges_e": {"O": -1.53, "P": 3.32, "Si": 3.14}}, "run_times": ["r²SCAN+rVV10 relaxation, perturbation theory with a field and Allen–Feldman sums in our DFT code (98 atoms): 793 s on 16 vCPUs (AMD EPYC)."]}